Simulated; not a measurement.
{"formula": "CsAgLaBr6", "space_group": "C2", "property": "Bader charges", "method": {"name": "r²SCAN+rVV10, with Bader's analysis of the density", "program": "our DFT code", "known_error": "In our tests on over 100 crystals, our DFT code's and VASP's mean charges of an element differed by 0.01 e in the median, and by about 0.3 e at most, in perchlorates, where our DFT code's match a calculation with all the electrons."}, "notes": ["Sites are numbered by element in the order of the structure's list, and are given only where an element's atoms differ by 0.05 e or more.", "A Bader charge is not an oxidation state: in a salt it's usually smaller, and in an alloy it also counts how the atoms share the space.", "Our own script averages the atoms' charges, and gives any maximum of the density on a bond between two like atoms of a non-metal or metalloid to those atoms.", "The remaining notes are on the crystal's structure and ground state.", "Without a U, the gap in r²SCAN+rVV10 of a compound with moments on an open d shell can be several times too narrow.", "r²SCAN+rVV10 can choose the wrong magnetic order, or give one to a crystal that really has none."], "caution": "The crystal's structure or ground state is in some doubt; see the notes after the results.", "structure": {"cell": {"a": 7.615, "b": 11.337, "c": 8.349, "beta": 97.64}, "sites": [["Cs", "2a", 0, 0, 0], ["Ag", "2b", 0, 0.2783, 0.5], ["La", "2b", 0, 0.6513, 0.5], ["Br", "4c", 0.154, 0.44, 0.6875], ["Br", "4c", 0.1866, 0.1194, 0.6717], ["Br", "4c", 0.2127, 0.773, 0.7581]], "relaxed_in": "r²SCAN+rVV10", "starting_structure": "a calculated one from the Alexandria database"}, "values": {"mean_charges_e": {"Cs": 0.87, "Ag": 0.66, "La": 2.02, "Br": -0.59}, "charges_of_unlike_sites_e": {"Br1": -0.54, "Br2": -0.55, "Br3": -0.69}, "mean_basin_volumes_Å3": {"Cs": 39.9, "Ag": 18.7, "La": 22.3, "Br": 40.5}}, "ground_state": {"method": "r²SCAN+rVV10", "program": "our DFT code", "energy_above_hull_meV_per_atom": 131, "magnetic_order": "antiferromagnetic"}, "notes_on_the_results": {"notes": ["The basins leave out 9% of the cell, where the density is under 0.001 electrons per bohr³.", "The remaining notes are on the crystal's structure and ground state.", "The crystal's relaxation moved far from the starting structure."]}, "run_times": {"this_property": ["Our DFT code, r²SCAN+rVV10 single point with Bader charges (18 atoms, 72 k-points, spin-polarised): 2.3 min on 16 vCPUs (Intel Xeon)."]}}